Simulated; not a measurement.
{"formula": "BaSrLaBiO6", "space_group": "P-1", "property": "orbital make-up of the electronic states", "method": {"name": "r²SCAN, with Löwdin's projections of the states", "program": "our DFT code", "known_error": "In our tests on 61 crystals, our DFT code and VASP agreed within 0.05 eV on a centre and 1 point on a share nine times in ten, but another choice of orbitals often changes a share by 10 to 60% of itself, and typically moves a centre by 0.1 eV, or by 0.3 for an early metal's d and 0.7 for a metal's p."}, "notes": ["Our DFT code projects the states on free atoms' orbitals, made orthogonal by Löwdin's method, and our own script averages over energy, so counts and shares are approximate.", "A shell's centre is the mean energy of the middle 80% of its filled states, over all its element's atoms, and its marks are the means around their 10% and 90% points. Its count includes its share of the bonds, so a formally empty shell has one too.", "What a shell has below the lowest energy that is counted, as in the 2s bands of N, O and F, is left out, so its count can be short.", "Energies are from the valence-band top, and states are counted down to −12 eV, or −17 for Ba 5p and Bi 6s. A shell may have gaps between its marks, so its centre is a mean and needn't be a level. Weight in a distant band can pull a mark far out, and the centre too.", "The shares of the highest filled and the lowest empty state are means over any states that are degenerate with them. Those within 0.3 eV can differ, since a flatter band nearby can outweigh that state.", "The rest of the states lies in shells that aren't named, such as most elements' outer s, or in no orbital, as between the atoms. Most metals' empty p shells aren't projected on, so their neighbours' counts and shares take in part of that weight.", "The empty d shells of Ba and Sr are projected on for the shares, and not for the counts.", "The d shells of Ba, Sr and La are wide enough to take in part of the neighbours' states, so their weight in the filled states can be too high.", "The f shell of La is empty in the free atom, so its count is mixed in from other states, and its weight in the filled states depends much on the projection.", "These states are calculated without spin–orbit coupling, which would split Ba 5p and Bi 6p.", "The remaining notes are on the crystal's structure and ground state.", "The gap in r²SCAN is typically 20 to 30% too narrow, by our tests."], "caution": "The crystal's structure or ground state is in some doubt; see the notes after the results.", "structure": {"cell": {"a": 6.12, "b": 6.2, "c": 8.705, "alpha": 90.3, "beta": 90.54, "gamma": 89.92}, "sites": [["Ba", "2i", 0.0079, 0.5333, 0.75], ["Sr", "2i", 0.4875, 0.0401, 0.7519], ["La", "1a", 0, 0, 0], ["La", "1h", 0.5, 0.5, 0.5], ["Bi", "1b", 0, 0, 0.5], ["Bi", "1e", 0.5, 0.5, 0], ["O", "2i", 0.1003, 0.0134, 0.2669], ["O", "2i", 0.1987, 0.2705, 0.547], ["O", "2i", 0.2244, 0.303, 0.9627], ["O", "2i", 0.2728, 0.8033, 0.5547], ["O", "2i", 0.3138, 0.7807, 0.947], ["O", "2i", 0.4237, 0.5462, 0.234]], "relaxed_in": "r²SCAN", "starting_structure": "a calculated one from the Materials Project"}, "values": {"filled_shells": {"Ba 5p": {"electrons_per_atom": 5.9, "centre_eV": -10.35, "lower_mark_eV": -10.4, "upper_mark_eV": -9.6}, "La 5d": {"electrons_per_atom": 1.3, "centre_eV": -1.91, "lower_mark_eV": -4.7, "upper_mark_eV": -0.8}, "La 4f": {"electrons_per_atom": 0.3, "centre_eV": -0.93, "lower_mark_eV": -2.9, "upper_mark_eV": -0.2}, "Bi 6s": {"electrons_per_atom": 1.0, "centre_eV": -7.84, "lower_mark_eV": -10.1, "upper_mark_eV": -7.6}, "Bi 6p": {"electrons_per_atom": 1.1, "centre_eV": -3.25, "lower_mark_eV": -3.6, "upper_mark_eV": -2.6}, "O 2p": {"electrons_per_atom": 5.0, "centre_eV": -1.22, "lower_mark_eV": -3.3, "upper_mark_eV": -0.3}}, "shares_within_0.3_eV_of_the_valence_band_top_percent": {"O 2p": 92, "La 4f": 1, "Ba 5d": 1, "Sr 4d": 1, "the rest": 4}, "shares_within_0.3_eV_of_the_conduction_band_bottom_percent": {"O 2p": 44, "Bi 6s": 31, "La 5d": 14, "Ba 5d": 1, "La 4f": 1, "Sr 4d": 1, "the rest": 7}, "shares_of_the_highest_filled_state_percent": {"O 2p": 92, "La 4f": 1, "Ba 5d": 1, "Sr 4d": 1, "the rest": 6}, "shares_of_the_lowest_empty_state_percent": {"O 2p": 41, "Bi 6s": 31, "La 5d": 17, "Sr 4d": 2, "Ba 5d": 2, "the rest": 8}}, "ground_state": {"method": "r²SCAN", "program": "our DFT code", "energy_above_hull_meV_per_atom": 11, "magnetic_order": "none"}, "notes_on_the_results": {"notes": ["The highest energy at which Ba 5p holds most of the states is −10.19 eV, and the next band begins 2.00 eV above that.", "The remaining notes are on the crystal's structure and ground state.", "Learned potentials relaxed some other structures of this formula and put them higher, and DFT didn't calculate them, so one may still be lower."]}, "run_times": {"this_property": ["Our DFT code, r²SCAN single point with density of states, 2 runs (20 atoms, 48 k-points, 567-point k-mesh for the density of states): 64 to 66 s each on 16 vCPUs (AMD EPYC).", "Of these, the runs added for the analysis of the shells (methods run: r²SCAN) used 18 vCPU-minutes.", "Of these, the runs added for the analysis of the band edges (methods run: r²SCAN) used 17 vCPU-minutes.", "A calculation may also rest on runs that weren't added for it."]}}